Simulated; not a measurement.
{"defect": "a dangling bond on Si, backed by two Si and one O", "passivant": "F", "place": "0.6 Å into the Si from interface 2, the lower (001) face of Si under HfO₂", "stack": "HfO₂ on Si(001)", "series": ["one dangling bond's passivants (at H122, a dangling bond on Si, backed by two Si and one O) in a stack of HfO₂ on Si(001), by the passivant", "F on the dangling bonds in a stack of HfO₂ on Si(001)"], "model": "The clean cell has 237 atoms and is 10.9 × 10.9 Å in the plane. It repeats 17 Å of Si and 14 Å of amorphous HfO₂, with no vacuum. The cell is a periodic stack of 17 Å of Si(001), at its own r²SCAN lattice in the plane, and 14 Å of amorphous HfO₂, of about 10.0 g/cm³. The channel's two faces have 24 Si–O and 4 Si–H bonds, and 2 Si–Si between their own atoms. The film has just enough oxygen to close every shell. The learned potentials NEP89 and PET-MAD melted the film and cooled it over about 160 ps, with restraints that kept the faces' chosen bonds, the layers and a small dipole, and kept it from crystallising. It was chosen from several such quenches for a clean gap and a weak field in the channel, in r²SCAN. r²SCAN made and undid 24 defects in it, to let it settle, and relaxed its atoms and its period. A real interface has many local structures, and this is only one model.", "method": "Plane-wave PAW DFT in our DFT code, with waves that fade out about a cutoff of 510 eV and end at 561, the one k-point (¼, ¼, ¼) and 0.01 eV of Gaussian smearing. The meta-GGA r²SCAN and the screened hybrid HSE06 each relaxed all the atoms, at a fixed lattice. The learned potential PET-MAD, which knows no charge, relaxed 11 starts of the bare defect and 40 with the passivant, and proposed their forms. Rough neutral single points, and then the relaxed states' orbitals, suggested which charges could be stable with the Fermi level between about -1.6 and 2.7 eV on HSE06's scale below. No charge past ±4 was tried, nor past ±2 in a cell that differs from the clean one only by an O atom or an added H. r²SCAN relaxed the likeliest forms, and any that were built by rule, with the charge +1, 0 or −1 when bare and 0 with the passivant. In each charge that the passivated one held, it also relaxed any new form among the lowest two that another learned potential found from those forms and 32 or more distortions. For the passivated defect that search had two rounds, whose starts and forms are counted together, repeats included. The second had more and other distortions, and handed up to twice as many forms to r²SCAN. HSE06 relaxed the lowest of them, and further starts. Each charge's lowest state was then solved again with a free spin and a search for lower electronic states. A charge counts only if it stays at the defect, and its periodic images are removed by this study's own solution of Komsa and Pasquarello's model for layered dielectrics. The single points are only of the charges that HSE06 holds. So small a cell can't show a shallow level. A layer's band edges are calculated apart, in the same functional on a k-mesh, and lined up by the potential at its inner atoms. They are the bulk material's, and lack a thin layer's confinement, though a monolayer's are those of the lone sheet. A crystal's have r²SCAN's shift from spin–orbit coupling, which nothing else has, and a glass's lie in the tails of its bands. No energy has vibrations or temperature.", "known_errors": "Against 10 measured activation energies of H₂'s reaction with dangling bonds and of the H's loss, with zero-point terms, HSE06 was 0.35 eV off on average (16% of their size). That missed our marks, but beat predicting no change between like cases. The others' mean misses were: HISS 0.36 eV (17%), r²SCAN 0.39 eV (18%). At the Si and Ge of a channel, its barriers counted from H₂ in the gas were on average 0.33 eV too low (21%), and its energies to free an H atom 0.48 eV too high (18%). Some of the measured barriers count from H₂ dissolved in the oxide, which could move that first error by 0.1 eV (6%) either way. Those are all in Si, SiGe, SiC or SiO₂, and no other material's, passivant's or step's energy was checked. r²SCAN's anharmonic X–H stretches were on average 2.6% from 12 measured ones, some of them on free surfaces. That failed our check, as it did no better between like cases than predicting no change. Against 10 measured levels of dangling bonds at Si and SiC under SiO₂, HSE06 was 0.58 eV off on average (28% of the gap). That failed our check, as it did no better between like cases than predicting no change. On Si its +1/0 levels were on average 0.31 eV too low (28%), and its 0/−1 levels 0.13 eV too high (12%). On SiC those of a C adatom over a second-layer C, which may not be the measured centre, were 2.01 eV too high (62%). Against 46 measured levels of main-group defects in bulk crystals, placed in the middle of such stacks' channels, HSE06 gave a value for 43, and was 0.13 eV off on average (7% of the gap). That missed our marks, but beat predicting no change between like cases. Against 24 measured levels of transition metals placed likewise, HSE06 was 0.18 eV off on average (13% of the gap). That passed our check. Against 9 measured levels in insulators, which are less surely assigned, HSE06 gave a value for 7, and was 0.54 eV off on average (8% of the insulator's calculated gap), mostly too low. That missed our marks, but beat predicting no change between like cases. Against 36 measured valence offsets at insulators, HSE06 was 0.73 eV off on average (36% of their size), mostly too low. That missed our marks, but beat predicting no change between like cases. HSE06's isotropic hyperfine couplings were a median of 22% from 9 measured ones. That missed our marks, but beat predicting no change between like cases. This stack's HSE06 barrier for holes from Si into amorphous HfO₂, as a mean over its interfaces, is 0.20 eV (8%) under the median of 6 laboratories' measurements, which span 0.6 eV. This stack's HSE06 barrier for electrons from the valence edge of Si into amorphous HfO₂, as a mean over its interfaces, is 0.07 eV (2%) under one laboratory's measurement. A 4×4 k-mesh moved r²SCAN's formation energies of seven defects by up to 0.03 eV (about 1%) in a stack on Si that is 12 Å wide, and a Si vacancy's by 0.18 eV (about 5%) in one of 11 Å. The search for forms had one round unless the method says two, and it can miss a lower one, above all in a glass. After one round, a harder search put some charge over 0.1 eV lower in r²SCAN in 18 of 70 random defects, by 0.55 eV on average (19% of those formation energies) and up to 1.3. After two, a third round did so in 8 of 50 others, by 0.47 eV on average (23% of those formation energies) and up to 1.0. A state with fewer than two unpaired electrons had our DFT code's light search for lower electronic states, and its standard one lowered none of 180 such states. In 139 defects, VASP's r²SCAN levels on the same structures differed by 0.02 eV on average (0.8% of the first layer's HSE06 gap). In 73 cases drawn at random, a wider search from another seed found a passivated form over 0.1 eV lower in r²SCAN for 21, by up to 3.44 eV (74% of its binding energy). In 69 cases, VASP's r²SCAN binding energy on the same structures differed by 0.03 eV on average (0.5%).", "notes": ["The stack was built round an H atom at this site, so a larger passivant may have less room than one that was there as the insulator grew.", "In each charge the search preferred forms in which the passivant stays as a cap on that atom. One with other bonds can be lower.", "The lone interstitial: In HSE06's charge +1 it brings the new bonds Si43–F238 and Si52–F238. In HSE06's charge −1 it brings the new bond Si43–F238.", "With the passivant: No other charge was run, as no form had an orbital at the defect that could take one in that range. This cell can't show a shallow level."], "conventions": "Edges, levels and orbitals count from each functional's own valence edge of Si, where that layer comes nearest to the bare defect, though a lone interstitial inside that layer counts from the edge at its own place. A built-in field makes that edge vary with depth, which moves any energy that changes the charge. A binding energy is what it takes to remove the passivant, and a reaction energy is negative where passivation gives energy off. An energy at an edge or at mid-gap has the Fermi level there in Si, and each defect in its lowest held charge. Atoms keep their numbers in the clean stack, added ones follow those, and z runs across the layers. Each near atom is at its periodic image nearest the defect, so a bond may cross the cell's edge. An IAO charge is an atom's charge in our DFT code's intrinsic atomic orbitals.", "band_edges_eV": {"HSE06": {"Si": {"valence": 0.0, "conduction": 1.13}, "amorphous HfO₂": {"valence": -2.86, "conduction": 2.69}}, "HISS": {"Si": {"valence": 0.0, "conduction": 1.41}, "amorphous HfO₂": {"valence": -3.22, "conduction": 3.13}}, "TASK": {"Si": {"valence": 0.0, "conduction": 1.0}, "amorphous HfO₂": {"valence": -2.6, "conduction": 2.71}}, "r²SCAN": {"Si": {"valence": 0.0, "conduction": 0.76}, "amorphous HfO₂": {"valence": -2.34, "conduction": 2.11}}, "G₀W₀ from HSE06, in the bulk crystal, on HSE06's scale, with no like correction to the defect's levels": {"known_error": "G₀W₀'s edges aren't shown to be better than the hybrids'. It has no vertex terms or vibrations, its gap of Si is 1.41 eV, or 26% over the 1.12 measured at room temperature, and a start from r²SCAN made seven crystals' gaps 6 to 15% narrower.", "Si": {"valence": -0.55, "conduction": 0.86}}}, "binding_energy_eV": {"against a free F atom": {"with both in charge 0": {"HSE06": 6.16, "HISS": 6.29, "r²SCAN": 6.32}, "at the valence edge": {"HSE06": 5.84, "HISS": 5.83, "r²SCAN": 6.32}, "at mid-gap": {"HSE06": 6.16, "HISS": 6.29, "r²SCAN": 6.32}, "at the conduction edge": {"HSE06": 6.03, "HISS": 6.22, "r²SCAN": 6.31}}, "against interstitial F, as found at one place 7.9 Å into the Si": {"at the valence edge, where HSE06 gives that the charge +1": {"HSE06": 2.62, "r²SCAN": 3.12}, "at mid-gap, where HSE06 gives that the charge +1": {"HSE06": 3.5, "r²SCAN": 3.5}, "at the conduction edge, where HSE06 gives that the charge −1": {"HSE06": 3.43, "r²SCAN": 3.61}}}, "reaction_energy_at_mid-gap_eV": {"exchanging atoms with F₂ molecules": {"HSE06": -5.38, "HISS": -5.65, "r²SCAN": -5.47}, "from HF, giving off 1/2 H₂": {"HSE06": -2.48, "HISS": -2.61, "r²SCAN": -2.65}}, "effect on the gap of Si": {"bare, it has a deep level in the gap; with the passivant, it is neutral across the gap": ["HSE06", "HISS", "r²SCAN"]}, "lowest_held_charges_as_the_Fermi_level_rises_through_that_gap": {"bare": {"HSE06": ["+1", "0", "−1"], "HISS": ["+1", "0", "−1"], "TASK": ["0", "−1"], "r²SCAN": ["+1", "0", "−1"]}, "passivated": {"HSE06": ["0"], "HISS": ["0"], "r²SCAN": ["0"]}}, "charge_transition_levels_eV": {"bare": {"+1/0": {"HSE06": 0.32, "HISS": 0.46, "TASK": -0.09, "r²SCAN": 0.01}, "0/−1": {"HSE06": 1.0, "HISS": 1.34, "TASK": 0.87, "r²SCAN": 0.75}}, "passivated": "No deep level was found."}, "agreement_of_the_functionals": {"spread_of_the_binding_energy_at_mid-gap": "0.16 eV, or 3% of HSE06's binding energy", "all_give_the_reaction_with_the_elements_one_sign": true, "all_give_one_effect_on_the_gap": true}, "bare_at_mid-gap_in_HSE06": [{"charge": "0", "net_spin_moment_mu_B": 1, "atoms": [{"atom": "Si4", "bonds_angstrom": {"O117": 1.636, "Si11": 2.323, "Si12": 2.33}, "bond_angles_degrees": [101.0, 104.2, 115.9], "iao_charge": 0.52, "iao_charge_in_the_clean_stack": 0.69}], "largest_move_of_a_host_atom_angstrom": {"within 5 Å": 0.06, "beyond": 0.01}, "hirshfeld_spins": {"Si4": 0.55}, "hyperfine_couplings_MHz": [{"atom": "Si4", "isotope": "Si-29", "isotropic": -408.9, "principal_values": [-537.4, -345.9, -343.3]}, {"atom": "Si12", "isotope": "Si-29", "isotropic": -38.5, "principal_values": [-53.7, -31.8, -29.9]}, {"atom": "Si11", "isotope": "Si-29", "isotropic": -38.4, "principal_values": [-53.7, -31.7, -29.9]}, {"atom": "O117", "isotope": "O-17", "isotropic": -21.1, "principal_values": [-36.6, -13.8, -13.1]}], "localised_orbitals": [{"eV": -0.18, "spin": "up", "filling": 1.0, "share_on_the_near_atoms": 0.75, "largest_shares": {"Si4": 0.38, "Si11": 0.08, "Si12": 0.07}}, {"eV": 1.48, "spin": "down", "filling": 0.0, "share_on_the_near_atoms": 0.54, "largest_shares": {"Si4": 0.26, "Si12": 0.06, "Si11": 0.05}}], "included_correction_for_periodic_images_eV": 0.0}], "passivated_in_HSE06": [{"charge": "0", "net_spin_moment_mu_B": 0, "atoms": [{"atom": "F238", "bonds_angstrom": {"Si4": 1.609}, "iao_charge": -0.53}, {"atom": "Si4", "bonds_angstrom": {"F238": 1.609, "O117": 1.621, "Si11": 2.31, "Si12": 2.321}, "bond_angles_degrees": [102.8, 106.1, 109.5, 109.6, 110.0, 118.4], "iao_charge": 1.12, "iao_charge_in_the_clean_stack": 0.69}], "new_bonds_angstrom": {"Si4–F238": 1.61}, "largest_move_of_a_host_atom_angstrom": {"within 5 Å": 0.06, "beyond": 0.03}, "included_correction_for_periodic_images_eV": 0.0, "near_atoms_angstrom": {"Si4": [-0.35, 0.38, 0.62], "F238": [0.35, -0.38, -0.62], "O117": [-1.39, 1.49, 0.05], "Si11": [-1.61, -1.12, 1.84], "Si12": [1.22, 1.68, 1.74], "O202": [-0.7, 1.16, -2.83], "O134": [-1.15, -1.96, -2.63], "O181": [2.06, 1.18, -2.55], "Si1": [-2.56, 2.62, 0.25], "Hf179": [0.0, -0.66, -3.66], "Si3": [-2.76, -2.67, 0.5], "Si20": [-0.15, -2.41, 3.13], "O197": [1.34, -2.04, -3.12], "Si23": [2.55, 0.28, 3.08], "O125": [3.05, -2.48, -0.99], "Hf211": [0.78, 2.62, -3.03], "Si19": [-3.0, 0.3, 3.06], "Si18": [-0.18, 3.06, 3.03], "Hf143": [0.16, -3.7, -2.63]}}], "run_times": ["r²SCAN relaxation in our DFT code, 32 runs (236 to 238 atoms): 120 to 1,462 s each on 16 vCPUs (AMD EPYC, AMD EPYC 9755, AMD EPYC 9R45, Intel Xeon, Intel Xeon 6975P-C, Intel Xeon Platinum 8259CL, Intel Xeon Platinum 8488C).", "search of the defect's forms with the learned potential PET-MAD, 5 runs (236 to 238 atoms): 156 to 407 s each on 16 vCPUs (AMD EPYC, Intel Xeon).", "r²SCAN single point with a search for lower states in our DFT code, 7 runs (236 to 238 atoms): 227 to 1,104 s each on 16 vCPUs (AMD EPYC, AMD EPYC 9755, Intel Xeon Platinum 8259CL).", "r²SCAN rough single points on the proposed forms in our DFT code, 6 runs (236 to 238 atoms): 83 to 331 s each on 16 vCPUs (AMD EPYC, Intel Xeon, Intel Xeon 6975P-C).", "HSE06 relaxation in our DFT code, 2 runs (237 atoms): 595 to 712 s each on 16 vCPUs (AMD EPYC).", "HSE06 single point with a search for lower states in our DFT code, 5 runs (236 to 237 atoms): 1,135 to 1,226 s each on 32 vCPUs (AMD EPYC).", "HSE06 relaxation in our DFT code, 3 runs (236 atoms): 22 to 42 s each on one H200.", "HISS single point with a search for lower states in our DFT code, 2 runs (236 atoms): 89 to 90 s each on one H200.", "HISS single point with a search for lower states in our DFT code (237 atoms): 1,365 s on 32 vCPUs (AMD EPYC).", "HISS single point with a search for lower states in our DFT code, 2 runs (236 to 237 atoms): 80 to 85 s each on one H100.", "TASK single point with a search for lower states in our DFT code, 4 runs (236 to 237 atoms): 240 to 527 s each on 16 vCPUs (AMD EPYC).", "relaxations with a learned potential, and not DFT, 6 runs (237 to 238 atoms): 6 to 13 s each on one shared H100.", "HSE06 relaxation in our DFT code, 4 runs (238 atoms): 21 to 85 s each on one H100.", "HSE06 single point with a search for lower states in our DFT code, 3 runs (238 atoms): 59 to 63 s each on one H100."]}